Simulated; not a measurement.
{"formula": "C12H14N4O3", "space_group": "P-1", "property": "band gap under pressure", "method": {"name": "r²SCAN+rVV10, from cells of slightly less and more volume with the shape and atoms relaxed, at 0 K", "program": "dft", "known_error": "In our tests of r²SCAN on nine mostly stiff crystals without moments, the gap's dE/d ln V was on average 1.0 eV from the measured one and its dE/dP 7 meV per GPa, though a soft crystal's error per GPa can be many times that."}, "notes": ["Its molecules, chains or layers are only weakly bound to one another, so the modulus, and any slope per GPa, is rough.", "The remaining notes are on the crystal's structure and ground state.", "In a crystal of molecules, the gap in r²SCAN+rVV10 was typically 35 to 45% narrower than by G₀W₀ in our tests."], "values": {"gap_slope_with_pressure_meV_per_GPa": -137, "gap_slope_with_log_volume_eV": 1.66, "least_direct_gap_slope_with_log_volume_eV": 1.68, "hydrostatic_bulk_modulus_GPa": 12.2}, "structure": {"cell": {"a": 7.721, "b": 8.755, "c": 9.304, "alpha": 86.98, "beta": 82.09, "gamma": 73.75}, "sites": [["C", "2i", 0.068, 0.1441, 0.147], ["C", "2i", 0.0875, 0.7079, 0.8605], ["C", "2i", 0.1343, 0.4503, 0.7715], ["C", "2i", 0.1431, 0.1486, 0.5208], ["C", "2i", 0.1472, 0.2092, 0.6679], ["C", "2i", 0.2987, 0.5268, 0.2909], ["C", "2i", 0.3072, 0.5689, 0.1445], ["C", "2i", 0.3393, 0.621, 0.3901], ["C", "2i", 0.3565, 0.7073, 0.0972], ["C", "2i", 0.3697, 0.7576, 0.9452], ["C", "2i", 0.3917, 0.7569, 0.3427], ["C", "2i", 0.4009, 0.8002, 0.1969], ["H", "2i", 0.0512, 0.0797, 0.2491], ["H", "2i", 0.0197, 0.2153, 0.4766], ["H", "2i", 0.0311, 0.1977, 0.7453], ["H", "2i", 0.0732, 0.0672, 0.0569], ["H", "2i", 0.0738, 0.6443, 0.9628], ["H", "2i", 0.1454, 0.0234, 0.5311], ["H", "2i", 0.1959, 0.1761, 0.1351], ["H", "2i", 0.2616, 0.1576, 0.4455], ["H", "2i", 0.2724, 0.1511, 0.7134], ["H", "2i", 0.2594, 0.4204, 0.3279], ["H", "2i", 0.2795, 0.4928, 0.0674], ["H", "2i", 0.3292, 0.5893, 0.5044], ["H", "2i", 0.4241, 0.8297, 0.4202], ["H", "2i", 0.4406, 0.906, 0.1587], ["O", "2i", 0.092, 0.6084, 0.743], ["O", "2i", 0.1334, 0.3786, 0.6507], ["O", "2i", 0.1641, 0.3882, 0.8881], ["N", "2i", 0.262, 0.7463, 0.8453], ["N", "2i", 0.3192, 0.8108, 0.7192], ["N", "2i", 0.4573, 0.857, 0.742], ["N", "2i", 0.4924, 0.8273, 0.8802]], "relaxed_in": "r²SCAN+rVV10", "starting_structure": "a measured one from the Crystallography Open Database"}, "ground_state": {"method": "r²SCAN+rVV10", "program": "dft", "energy_above_hull_meV_per_atom": 252, "band_gap_eV": 4.05, "magnetic_order": "none"}, "notes_on_the_results": {"notes": ["With 2% less and more volume (steps of 0.02 in ln V), and the shape and atoms relaxed, the pressure changes by +0.27 and −0.22 GPa, which is a bulk modulus of 12.2 GPa. Each 1% of volume changes a by 0.22%, b by 0.30% and c by 0.36%, and the angles too.", "The r²SCAN+rVV10 gap changes by −34 meV when squeezed and by +33 meV when stretched, so dE/d ln V is 1.66 eV and dE/dP is −136.6 meV per GPa.", "The least direct gap changes by −34 meV when squeezed and by +33 meV when stretched, so its dE/d ln V is 1.68 eV and its dE/dP is −137.9 meV per GPa.", "The remaining notes are on the crystal's structure and ground state.", "Its volume ends 9% smaller than in the measured structure from which it began. The calculation leaves out thermal and zero-point expansion."]}, "run_times": {"this_property": ["r²SCAN+rVV10 relaxation in a fixed cell, 11 runs (66 atoms, 72 k-points): from 39 s (1 step) to 3.4 min (10 steps) on 16 vCPUs (Intel Xeon), summing to 22 min.", "r²SCAN+rVV10 single point with band energies, 3 runs (66 atoms, 3×3×3 k-mesh, bands at 65 k-points): 30 to 38 s each on 16 vCPUs (Intel Xeon), summing to 1.7 min.", "Together these used 6.2 vCPU-hours."]}}